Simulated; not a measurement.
{"formula": "MnNbOF5·4H2O", "space_group": "P2_1", "property": "magnetic ground state among collinear orders", "method": {"name": "r²SCAN+U+rVV10 (U = 1.7 eV on Mn)", "program": "dft", "known_error": "On oxides and halides with a U in our tests, it told rightly whether a magnet has a net moment or is an antiferromagnet in 158 of 184, missed measured ordered moments by 0.3 μB on average, and gave an order to 10 of 11 that really have none. Its competing phases and elements may have used any of our builds. Put on one zero, their energies agreed within 0.13 meV per atom in nine of ten, but about one magnetic run in fifty ended in another state."}, "notes": ["The moments are spins alone, and a site's is that within a sphere whose radius is about 0.4 of its atom's shortest bond.", "In our tests on oxides of divalent Mn or Ni, the gap in r²SCAN with a U was mostly too narrow, by up to 1.8 eV."], "caution": "Some of these results are doubtful; see the notes after them.", "structure": {"cell": {"a": 5.398, "b": 10.329, "c": 7.482, "beta": 108.03}, "sites": [["Mn", "2a", -0.0064, 0.0006, 0.2511], ["Nb", "2a", 0.4914, 0.5026, 0.2309], ["O", "2a", 0.0972, 0.6684, 0.6046], ["O", "2a", 0.108, 0.829, 0.1231], ["O", "2a", 0.278, 0.3652, 0.6804], ["O", "2a", 0.2705, 0.1314, 0.1795], ["O", "2a", 0.2727, 0.5457, 0.0126], ["H", "2a", 0.2002, 0.6545, 0.5202], ["H", "2a", 0.1954, 0.8413, 0.0285], ["H", "2a", 0.189, 0.736, 0.6903], ["H", "2a", 0.2234, 0.7727, 0.2164], ["H", "2a", 0.2343, 0.2767, 0.7025], ["H", "2a", 0.2653, 0.2183, 0.2281], ["H", "2a", 0.2368, 0.1426, 0.0452], ["H", "2a", 0.2785, 0.366, 0.5506], ["F", "2a", 0.219, 0.1077, 0.7901], ["F", "2a", 0.2623, 0.9442, 0.5091], ["F", "2a", 0.2541, 0.3844, 0.3034], ["F", "2a", 0.359, 0.8524, 0.8587], ["F", "2a", 0.3989, 0.6433, 0.3739]], "relaxed_in": "r²SCAN+U+rVV10 (U = 1.7 eV on Mn)", "starting_structure": "a calculated one from the Materials Project"}, "values": {"magnetic_order": "antiferromagnetic", "kind_of_order_is_decided_in_this_method": true, "net_moment_μB_per_formula_unit": 0.0, "site_moments_μB": {"Mn": [4.22, -4.22]}, "list_of_orders": [{"order": "the ground state's order (spins opposed in all of the Mn–Mn pairs at 5.40 Å, none at 6.36 Å and none at 6.40 Å)", "energy_meV_per_magnetic_atom": -1.0}, {"order": "spins opposed in none of the Mn–Mn pairs at 5.40 Å, all at 6.36 Å and none at 6.40 Å", "energy_meV_per_magnetic_atom": -1.0}, {"order": "spins opposed in none of the Mn–Mn pairs at 5.40 Å, half at 6.36 Å and half at 6.40 Å", "energy_meV_per_magnetic_atom": -1.0}, {"order": "spins opposed in none of the Mn–Mn pairs at 5.40 Å, none at 6.36 Å and all at 6.40 Å", "energy_meV_per_magnetic_atom": -1.0}, {"order": "parallel spins", "energy_meV_per_magnetic_atom": 0}]}, "ground_state": {"method": "r²SCAN+U+rVV10", "program": "dft", "energy_above_hull_meV_per_atom": 0}, "notes_on_the_results": {"notes": ["By their coarse meshes of k-points, the list's energies can be several meV off.", "Spins are opposed in all of the Mn–Mn pairs at 5.40 Å and in none at 6.36 Å. The spins form alternating (100) layers, 5.1 Å apart.", "This is the lowest state found from 12 collinear starts. The list's distances and energies, per Mn, are from rougher runs with fewer k-points, on the structure relaxed from parallel spins. With the full k-points, and relaxed only where that promised a gain, this state lies 1.0 meV per Mn below parallel spins. Relaxing this order promised next to no gain, so its structure is the one to which the parallel start relaxed. The list leaves out further states, from −1.0 up."]}}